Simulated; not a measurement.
{"formula": "Cd2Sb2O7", "space_group": "Fd-3m", "property": "effective masses", "method": {"name": "r²SCAN without spin–orbit coupling or phonons, as the bare bands' conductivity masses, averaged over each edge's carriers at 300 K", "program": "The DFT code and BoltzTraP2 26.3.1"}, "notes": ["The distance to the next band is the least at one k-point, among the states within 0.1 eV of the edge.", "Coordinates of k are in the reciprocal axes of the conventional cell.", "The remaining notes are on the crystal's structure and ground state.", "The gap of an oxide of Zn, Cd, In or tetravalent Sn in r²SCAN is often half the real one."], "caution": "Some of these results are doubtful; see the notes after them.", "structure": {"origin_choice": 2, "cell": {"a": 10.299}, "sites": [["Cd", "16c", 0, 0, 0], ["Sb", "16d", 0.5, 0.5, 0.5], ["O", "8a", 0.125, 0.125, 0.125], ["O", "48f", 0.4271, 0.125, 0.125]], "relaxed_in": "r²SCAN", "starting_structure": "a calculated one from the Materials Project"}, "values": {"electron_mass_mₑ": 0.23, "electron_density_of_states_mass_mₑ": 0.23, "effective_density_of_conduction_states_at_300_K_per_cm3": 2.7e+18, "conduction_bottom_at": "Γ", "distance_to_the_next_conduction_band_eV": 2.83, "hole_mass_mₑ": 4.1, "hole_density_of_states_mass_mₑ": 18, "effective_density_of_valence_states_at_300_K_per_cm3": 2e+21, "valence_top_at": "near k = (0.45, 0.45, 0.09)", "distance_to_the_next_valence_band_eV": 0.0}, "ground_state": {"method": "r²SCAN", "program": "dft", "energy_above_hull_meV_per_atom": 0, "magnetic_order": "none"}, "notes_on_the_results": {"notes": ["The gap of these bands, 1.32 eV, is well under HSE06's with spin–orbit coupling, 2.24, so a light band's mass is probably too light."], "on_the_method": {"known_error": "We have no test on bands as narrow as its holes', whose masses depend strongly on the functional, and whose real carriers often hop as small polarons."}}, "run_times": {"this_property": ["r²SCAN single point with band energies, 3 runs (22 atoms, 4×4×4 k-mesh): from 10 s (bands at 1 k-point) to 16 s (bands at 24 k-points) on 4 vCPUs (AMD EPYC), summing to 38 s.", "r²SCAN single point with band energies, 4 runs (22 atoms, 4×4×4 k-mesh): from 13 s (bands at 92 k-points) to 31 s (bands at 320 k-points) on 16 vCPUs (AMD EPYC), summing to 78 s.", "BoltzTraP2, band interpolation and Boltzmann transport (22 atoms, 5 bands, 319 irreducible k-points): 9 s on 4 vCPUs (AMD EPYC).", "Together these used 24 vCPU-minutes."]}}